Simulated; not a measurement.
{"series": "Capture at the levels of Au_Ge in germanium", "what_changes": "the charge", "about": "These values are gathered from the members' own records, and the series may have further members that aren't given here. A pair of members is compared in the methods that have both. The methods disagree on it if two put it in opposite orders, each by more than any stated margin, and it's otherwise too close to tell if one is within that margin. Signs are counted likewise. A percentage is null where the mean size is within the margin. Agreement between methods doesn't show that they're right.", "quantities": [{"quantity": "the level above the valence band, in eV", "methods_and_checks": ["DFT, in supercells of 120 to 224 sites, with the screened hybrid HSE06, r²SCAN with 1/ε∞ of exact exchange (DD-r²SCAN), the middle-range hybrid HISS and plain r²SCAN. Each has its own band edges and its own curves, along the line between the two charges' minima. A small v is a vacancy. HSE06's levels passed their lab check, missing 55 measured ones, mostly in Si, Ge and GaN, by 0.13 eV on average (10% of the gap), while HISS's and r²SCAN's failed it. HSE06's differences within a host missed by 0.14 eV, nearly their own mean size, its only three in oxides were about 0.4 eV too shallow, and no gate oxide or silicon nitride was checked."], "members": [{"member": "(+1/0)", "note": "Its own record has further notes.", "HSE06": 0.08, "HISS": 0.13}, {"member": "(0/-1)", "note": "Its own record has further notes.", "HSE06": 0.22, "HISS": 0.3, "r²SCAN": 0.2}, {"member": "(-1/-2)", "note": "Its own record has further notes. It's outside the gap in r²SCAN.", "HSE06": 0.64, "DD-r²SCAN": 0.6, "HISS": 0.76, "r²SCAN": 0.5}]}, {"quantity": "the mean of the two charges' relaxation energies, in eV", "methods_and_checks": ["DFT, in supercells of 120 to 224 sites, with the screened hybrid HSE06, r²SCAN with 1/ε∞ of exact exchange (DD-r²SCAN), the middle-range hybrid HISS and plain r²SCAN. Each has its own band edges and its own curves, along the line between the two charges' minima. A small v is a vacancy. These missed their lab check: 20 in HSE06, mostly in GaN, were too large by 0.17 eV on average (53% of their mean), as an offset and not a factor, though changes within a host were good to 28%."], "members": [{"member": "(+1/0)", "note": "Its own record has further notes."}, {"member": "(0/-1)", "note": "Its own record has further notes."}, {"member": "(-1/-2)", "note": "Its own record has further notes."}]}, {"quantity": "the classical barrier to capturing an electron, in eV, where the level is in the gap and the curves give one under 2.5", "methods_and_checks": ["DFT, in supercells of 120 to 224 sites, with the screened hybrid HSE06, r²SCAN with 1/ε∞ of exact exchange (DD-r²SCAN), the middle-range hybrid HISS and plain r²SCAN. Each has its own band edges and its own curves, along the line between the two charges' minima. A small v is a vacancy. These missed their lab check: half of 16 in HSE06 were 0.12 to 2.3 eV where the measured activation energy is under 0.09, so a high one doesn't show that the real capture is slow."], "members": [{"member": "(+1/0)", "note": "Its own record has further notes. HSE06's is over 2.5. r²SCAN's rests on an extended curve."}, {"member": "(0/-1)", "note": "Its own record has further notes. HSE06's, DD-r²SCAN's and r²SCAN's rest on an extended curve."}, {"member": "(-1/-2)", "note": "Its own record has further notes.", "HSE06": 0.01, "DD-r²SCAN": 0.0}]}, {"quantity": "the classical barrier to capturing a hole, in eV, where the level is in the gap and the curves give one under 2.5", "methods_and_checks": ["DFT, in supercells of 120 to 224 sites, with the screened hybrid HSE06, r²SCAN with 1/ε∞ of exact exchange (DD-r²SCAN), the middle-range hybrid HISS and plain r²SCAN. Each has its own band edges and its own curves, along the line between the two charges' minima. A small v is a vacancy. These missed their lab check: half of 16 in HSE06 were 0.12 to 2.3 eV where the measured activation energy is under 0.09, so a high one doesn't show that the real capture is slow."], "members": [{"member": "(+1/0)", "note": "Its own record has further notes. HSE06's, HISS's and r²SCAN's rest on an extended curve.", "HSE06": 0.01, "HISS": 0.02, "r²SCAN": 0.01}, {"member": "(0/-1)", "note": "Its own record has further notes. HSE06's is not found, as the level stops moving. DD-r²SCAN's and r²SCAN's rest on an extended curve."}, {"member": "(-1/-2)", "note": "Its own record has further notes. HSE06's is not found, as too few points count."}]}]}